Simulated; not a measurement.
{"formula": "CsSF5", "space_group": "P2_1/m", "property": "band gap under pressure", "method": {"name": "r²SCAN, from cells of slightly less and more volume with the shape and atoms relaxed, at 0 K", "program": "dft", "known_error": "In our tests of r²SCAN on nine mostly stiff crystals without moments, the gap's dE/d ln V was on average 1.0 eV from the measured one and its dE/dP 7 meV per GPa, though a soft crystal's error per GPa can be many times that."}, "notes": ["The remaining notes are on the crystal's structure and ground state.", "The gap of a halide in r²SCAN is typically 25 to 35% too narrow, by our tests."], "caution": "Some of these results are doubtful; see the notes after them.", "values": {"gap_slope_with_pressure_meV_per_GPa": -24.3, "gap_slope_with_log_volume_eV": 0.28, "least_direct_gap_slope_with_log_volume_eV": 0.43, "hydrostatic_bulk_modulus_GPa": 11.7}, "structure": {"cell": {"a": 5.216, "b": 6.44, "c": 8.11, "beta": 106.37}, "sites": [["Cs", "2e", 0.1769, 0.25, 0.2967], ["S", "2e", 0.3102, 0.25, 0.8122], ["F", "2e", 1.0001, 0.25, 0.7029], ["F", "4f", 0.2212, 0.0643, 0.9362], ["F", "4f", 0.3381, 0.0512, 0.6624]], "relaxed_in": "r²SCAN", "starting_structure": "a calculated one from the Alexandria database"}, "ground_state": {"method": "r²SCAN", "program": "dft", "energy_above_hull_meV_per_atom": 0, "band_gap_eV": 5.51, "magnetic_order": "none"}, "notes_on_the_results": {"notes": ["With 2% less and more volume (steps of 0.02 in ln V), and the shape and atoms relaxed, the pressure changes by +0.25 and −0.22 GPa, which is a bulk modulus of 11.7 GPa. Each 1% of volume changes a by 0.66%, b by 0.06% and c by 0.19%, and the angles too.", "The r²SCAN gap changes by −5 meV when squeezed and by +6 meV when stretched, so dE/d ln V is 0.28 eV and dE/dP is −24.3 meV per GPa.", "The least direct gap changes by −8 meV when squeezed and by +9 meV when stretched, so its dE/d ln V is 0.43 eV and its dE/dP is −36.8 meV per GPa.", "A slope of under 1 eV in the volume is within the method's error, so even its sign is unsure."]}, "run_times": {"this_property": ["r²SCAN relaxation in a fixed cell, 9 runs (14 atoms, 144 k-points): from 8 s (5 steps) to 35 s (7 steps) on 16 vCPUs, summing to 3.4 min.", "r²SCAN single point with band energies, 3 runs (14 atoms, 36 k-points, bands at 63 k-points): 8 to 10 s each on 16 vCPUs (Intel Xeon), summing to 26 s.", "Together these used 61 vCPU-minutes."]}}